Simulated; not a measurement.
{"formula": "WMn4Al", "space_group": "F-43m", "property": "relaxed structure and formation energy", "method": {"name": "r²SCAN", "program": "dft", "known_error": "On magnetic metals in our tests, it missed measured formation enthalpies by 0.08 eV per atom and volumes by 2% on average. Its competing phases and elements may have used any of our builds. Put on one zero, their energies agreed within 0.13 meV per atom in nine of ten, but about one magnetic run in fifty ended in another state."}, "notes": ["A learned potential took the relaxation's first steps, and DFT finished it. No distortion of lower symmetry was looked for, except any that an order of spins or orbitals brings, so the crystal may be unstable against one.", "The values with spin–orbit coupling rest on a further run, with no atom moved and the spins started along c. All the others leave it out.", "The hull is built from a list of measured and predicted phases of these elements, in the same method. Most of those were relaxed by a learned potential and then loosely by DFT, which in a few left the potential's cell as it was.", "In our tests the cohesive energies of 22 transition metals missed by 0.4 eV per atom on average, and a compound carries its elements' errors in proportion.", "The states at the Fermi level are averaged over about 0.1 eV.", "The formation energy is relative to bcc W, antiferromagnetic δ-Mn (lower in r²SCAN than its usual form) and fcc Al.", "Our list of phases has no other structure of this formula, so none was compared.", "r²SCAN can give a metal moments that are too large, or that the real one lacks, and can choose the wrong order."], "caution": "Some of these results are doubtful; see the notes after them.", "values": {"formation_energy_eV_per_atom": 0.059, "energy_above_hull_meV_per_atom": 183, "cohesive_energy_eV_per_atom": 4.02, "band_gap_eV": 0.0, "states_at_fermi_level_per_eV_per_atom": 0.84, "unenhanced_sommerfeld_coefficient_mJ_per_K2_per_mol_of_atoms": 1.98, "density_g_per_cm3": 9.41, "volume_Å3_per_atom": 12.66, "magnetic_order": "antiferromagnetic", "kind_of_order_is_decided_in_this_method": true, "net_moment_μB_per_formula_unit": 0.0, "formation_energy_with_spin_orbit_eV_per_atom": 0.065, "band_gap_with_spin_orbit_eV": 0.0, "states_at_fermi_level_with_spin_orbit_per_eV_per_atom": 0.84, "dimensions_of_bonding": 3, "is_polar": false, "nearest_neighbours_Å": {"Mn–Mn": 2.36, "Mn–Al": 2.79, "W–Mn": 2.79}, "neighbours": {"W": "12 Mn at 2.79 Å and 4 Al at 2.91 Å", "Mn": "6 Mn (3 at 2.36 and 3 at 2.39 Å), 3 Al at 2.79 Å and 3 W at 2.79 Å [icosahedron]", "Al": "12 Mn at 2.79 Å and 4 W at 2.91 Å"}, "lowest_mixture_of_other_formulas": [{"formula": "Mn3Al", "space_group": "I4/mmm", "share_of_atoms": 0.667, "formation_energy_eV_per_atom": -0.186, "structure_is_from": "our own calculations"}, {"formula": "Mn", "share_of_atoms": 0.167}, {"formula": "W", "share_of_atoms": 0.167}], "energy_above_that_mixture_meV_per_atom": 183}, "structure": {"cell": {"a": 6.723}, "sites": [["W", "4a", 0, 0, 0], ["Mn", "16e", 0.6243, 0.6243, 0.6243], ["Al", "4c", 0.25, 0.25, 0.25]], "relaxed_in": "r²SCAN", "before_relaxation": {"source": "a calculated one from the Alexandria database", "space_group": "F-43m", "cell": {"a": 6.67}, "sites": [["W", "4a", 0, 0, 0], ["Mn", "16e", 0.6243, 0.6243, 0.6243], ["Al", "4c", 0.25, 0.25, 0.25]]}}, "notes_on_the_results": {"notes": ["In its magnetic order, a distortion strains the crystal by up to 0.9% and shifts atoms by up to 0.03 Å, which is averaged out in the structure that is given."]}, "run_times": {"relaxation_and_ground_state": ["The learned potential PET-OMat, first guess at the structure, which DFT may not use (6 atoms): 6 s on 4 vCPUs (Intel Xeon).", "r²SCAN single point, 3 runs (6 atoms, spin-polarised): from 15 s (5×5×5 k-mesh) to 66 s (7×7×7 k-mesh, light settings) on 4 vCPUs (Intel Xeon), summing to 2.0 min.", "r²SCAN relaxation (6 atoms, 8×8×8 k-mesh, spin-polarised, 5 steps): 14 s on 4 vCPUs (Intel Xeon).", "r²SCAN relaxation, 3 runs (12 atoms, spin-polarised): from 9 s (256 k-points, 6 steps) to 42 s (216 k-points, 7 steps) on 16 vCPUs, summing to 79 s.", "r²SCAN single point, 17 runs: from 6 s (6 atoms, 432 k-points, spin-polarised, light settings) to 32 s (12 atoms, 216 k-points, spin-polarised, light settings) on 4 vCPUs (Intel Xeon), summing to 4.8 min.", "r²SCAN single point, 3 runs (12 atoms, spin-polarised): from 8 s to 26 s (both of those: 576 k-points) on 16 vCPUs, summing to 48 s.", "r²SCAN single point with band energies (12 atoms, 576 k-points, bands at 157 k-points, spin-polarised): 18 s on 16 vCPUs (AMD EPYC).", "r²SCAN single point with density of states (12 atoms, 108 k-points, 864-point k-mesh for the density of states, spin-polarised): 20 s on 16 vCPUs (Intel Xeon).", "r²SCAN+SOC single point with density of states (12 atoms, 108 k-points, 864-point k-mesh for the density of states): 16 s on 16 vCPUs (AMD EPYC).", "Together these used 77 vCPU-minutes."]}}